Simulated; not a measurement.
{"material": "amorphous SiO₂/largely crystalline HfO₂ with an oxide layer of 75% Nb and 25% Ba", "family": "dipole layers between amorphous silica and largely crystalline hafnia", "design": {"dopant": "Nb", "codopant": "Ba", "share": 25}, "added_cations_1e14_per_cm2": {"Ba": 1.81, "Nb": 5.44}, "method": "Learned potentials made this structure. NEP89 quenched the two films, and PET-MAD relaxed them, and then, with every mass set to 25 u, melted the middle of the stack at 5000 K, held it at 3200 K for 4.5 ps, cooled it to 1400 K in 9 ps and then to 100 K, and relaxed it. r²SCAN at 500 eV (PAW, Γ point, dipole correction) then relaxed it for up to 12 steps, towards 0.12 eV/Å. Atoms tagged 0 stayed where the potentials put them, and those tagged 2 moved as one body. The undoped stacks' and crystalline oxides' values were calculated beforehand in the DFT code, with the same PAW files. A threshold shift is the vacuum step of a blank, which is the same stack with a layer of HfO₂, less this stack's.", "check_against_measurements": "This method missed its check: for six elements, differences between mean shifts were 0.32 V off, where 0.25 was allowed and predicting no change gives 0.44. That supports a large change's direction, and not its size. The other quantities are unchecked. No measured shift was compared for Ba. No measured shift was compared for Nb.", "limits": "There is no silicon channel, gate metal or fixed charge, and the layer was put at the interface by hand. The potentials have no explicit long-range electrostatics. PET-MAD's energies favour large dipoles more than r²SCAN's do, so it probably exaggerates differences between layers. The slab's free faces can set its gap. The melt's height is fixed by an assumed volume for each oxide, which the added thickness mostly repeats.", "note": "This is one small glass. Its step scatters from glass to glass by 0.6 to 1.2 V, depending on the layer, so only the mean of many is a prediction. A state's shares are as the DFT code divides it among the atoms, and another division would give other shares.", "zero_of_the_shifts": "The blank only adds HfO₂ to HfO₂, which should shift nothing, yet its vacuum step lies 0.26 ± 0.05 V from that of the stack with no layer, for an unknown cause. So the zero of these shifts is unsure by about that much, and those from the blank were mostly more negative than the measured ones.", "threshold_shift_of_all_cells_V": {"mean": -0.672, "standard_error": 0.066, "cells": 127, "mean_from_the_stack_with_no_layer": -0.406}, "r2SCAN": {"vacuum_step_hafnia_less_silica_eV": 0.628, "slab_gap_eV": 2.648, "highest_filled_state_shares": {"O": 0.95, "Si": 0.0, "Hf": 0.03, "Ba": 0.01, "Nb": 0.01}, "lowest_empty_state_shares": {"O": 0.35, "Si": 0.03, "Hf": 0.0, "Ba": 0.0, "Nb": 0.62}, "threshold_shift_V": -2.534, "largest_force_left_eV_per_angstrom": 0.501, "dopants": {"Ba": {"effective_coordination_number": 6.08, "oxygen_bond_angstrom": 2.697, "share_of_its_oxygens_on_Si": 0.71, "share_of_its_oxygens_on_Hf": 0.29}, "Nb": {"effective_coordination_number": 4.77, "oxygen_bond_angstrom": 1.927, "share_of_its_oxygens_on_Si": 0.38, "share_of_its_oxygens_on_Hf": 0.48}}, "Si_O_Si_bridges": 40, "oxygens_on_one_Si": 16, "O_O_bonds": 0}, "structure_from_the_learned_potentials": {"cell_angstrom": [10.5, 10.5, 30.0], "elements": "O O O O O Si O Si O O O O Si O Si O Si O Si O O O O Si O Si Si Si O Si O O O Si O Si Si O Si Si O O Si O O Si O Si O O O O O O O Si Si O O O O Si O O O O O O Si O O Si O Hf O O O O Hf Hf O O Hf O O Hf O O Hf O Hf O O O O O Hf O Hf O O O O O O O Hf O O O Hf Hf Hf O O Hf O Hf Hf O O O Hf Hf Hf O O O O O O Hf Hf Hf O O Hf O O O O O O Hf O O O O O O Ba O Nb Ba O O O O Nb O O O Nb Nb Nb O Nb O O", "tags": "0001011101010110011000000001011011100000001011011100110001011111101111011222212112112211212122221211222212212112211212122211112221121112111112121111111111111111111111111", "positions_angstrom": [[1.98, 3.914, 8.051], [7.871, 2.614, 8.169], [5.545, 5.747, 6.673], [3.0, 8.387, 9.28], [4.013, 0.08, 6.093], [9.429, 9.907, 13.52], [3.152, 5.733, 9.59], [10.131, 1.811, 16.732], [9.98, 6.447, 5.291], [9.285, 3.512, 12.961], [4.756, 4.007, 8.441], [5.054, 2.225, 12.493], [0.583, 4.335, 8.781], [3.19, 3.112, 10.593], [3.486, 7.161, 10.22], [0.914, 9.46, 9.031], [7.845, 2.907, 6.554], [9.53, 8.813, 14.649], [2.448, 9.931, 9.386], [8.814, 4.104, 6.033], [8.344, 1.584, 5.718], [6.611, 7.559, 8.35], [1.002, 4.284, 5.637], [5.262, 9.753, 6.709], [1.362, 9.98, 6.517], [8.335, 0.04, 6.241], [10.143, 5.045, 6.132], [9.131, 2.385, 14.095], [5.351, 8.254, 6.086], [6.478, 6.336, 13.535], [9.721, 0.979, 13.657], [2.798, 0.661, 8.345], [9.269, 5.86, 11.7], [6.596, 9.156, 12.274], [2.301, 8.98, 13.757], [9.176, 7.733, 5.93], [5.084, 4.227, 6.871], [10.095, 8.07, 7.226], [2.203, 3.553, 6.463], [0.196, 9.522, 7.582], [6.27, 3.27, 6.303], [4.989, 9.603, 8.296], [4.112, 3.416, 11.954], [9.394, 0.018, 7.496], [8.768, 1.119, 10.219], [3.974, 4.336, 9.784], [2.123, 1.965, 6.158], [0.352, 6.033, 11.415], [6.443, 9.366, 10.596], [5.065, 7.375, 10.201], [6.756, 10.362, 6.58], [8.835, 9.25, 5.312], [0.661, 7.563, 11.026], [3.088, 7.339, 11.795], [10.26, 2.956, 8.953], [2.582, 0.539, 6.745], [6.294, 7.138, 6.803], [0.008, 9.619, 12.321], [7.734, 7.048, 6.122], [4.878, 6.156, 13.454], [8.196, 3.732, 10.574], [8.43, 4.49, 11.986], [7.164, 5.002, 12.881], [1.115, 1.833, 17.38], [2.569, 10.286, 10.954], [10.331, 5.324, 7.734], [4.96, 4.558, 11.101], [0.733, 5.032, 10.207], [8.769, 2.535, 9.552], [3.288, 4.023, 13.207], [3.7, 4.014, 6.055], [5.742, 8.544, 9.344], [8.901, 2.271, 17.705], [1.656, 7.273, 23.181], [5.154, 0.59, 24.709], [10.406, 0.904, 22.882], [5.153, 3.397, 24.647], [1.69, 4.678, 20.908], [8.657, 2.023, 23.176], [5.127, 1.06, 19.509], [8.527, 7.014, 17.416], [1.654, 0.591, 24.704], [10.396, 3.56, 20.61], [7.427, 9.15, 16.415], [5.158, 8.65, 24.655], [5.157, 7.274, 23.185], [1.846, 7.487, 21.06], [1.499, 10.01, 20.375], [3.407, 9.939, 24.28], [0.05, 7.488, 19.218], [10.408, 9.941, 24.278], [10.442, 1.759, 19.711], [3.406, 0.905, 22.889], [8.656, 5.838, 24.706], [5.151, 5.837, 24.708], [6.91, 8.682, 22.704], [1.85, 1.221, 19.152], [10.406, 6.157, 22.887], [9.479, 8.936, 16.734], [5.11, 7.528, 20.985], [1.654, 5.837, 24.702], [3.406, 6.158, 22.886], [1.652, 3.398, 24.641], [6.905, 6.158, 22.893], [10.469, 4.917, 19.045], [3.399, 3.427, 22.691], [10.403, 4.686, 24.271], [8.538, 10.109, 20.923], [10.406, 8.678, 22.7], [8.495, 7.55, 20.835], [8.478, 1.083, 19.335], [3.402, 4.687, 24.273], [5.155, 2.023, 23.18], [8.474, 2.299, 21.038], [8.758, 4.769, 20.861], [6.907, 9.94, 24.285], [5.07, 2.285, 21.111], [1.655, 2.022, 23.173], [6.804, 8.967, 20.526], [1.659, 8.648, 24.65], [8.655, 3.399, 24.645], [10.401, 3.428, 22.688], [1.64, 6.168, 19.447], [5.174, 6.216, 19.317], [10.211, 9.032, 20.475], [4.959, 1.56, 15.332], [6.904, 3.432, 22.694], [6.906, 0.908, 22.895], [8.658, 8.65, 24.658], [6.779, 7.598, 12.543], [5.072, 10.071, 20.913], [6.904, 4.688, 24.278], [6.969, 3.765, 20.636], [3.327, 8.943, 20.493], [9.563, 9.846, 18.646], [8.661, 0.591, 24.706], [8.885, 6.238, 19.26], [3.548, 2.507, 19.08], [5.152, 4.748, 20.884], [6.337, 7.9, 18.772], [6.766, 10.458, 19.068], [3.415, 8.681, 22.699], [7.017, 5.252, 19.181], [8.657, 7.277, 23.186], [9.855, 2.868, 15.453], [1.878, 6.122, 17.404], [1.225, 5.716, 12.736], [3.501, 10.444, 18.948], [6.685, 2.485, 19.067], [1.235, 8.68, 16.726], [9.059, 9.239, 10.207], [2.722, 6.525, 15.074], [6.318, 7.685, 16.735], [7.039, 3.962, 16.752], [8.004, 9.867, 12.656], [1.958, 2.257, 21.005], [3.296, 7.67, 18.836], [3.428, 5.1, 19.254], [1.752, 8.941, 12.135], [5.426, 5.961, 17.313], [6.869, 6.594, 15.07], [7.497, 2.142, 14.338], [3.447, 3.709, 20.613], [2.692, 7.624, 16.815], [5.848, 1.252, 13.907], [4.587, 8.33, 16.378], [3.018, 5.926, 13.429], [5.524, 9.97, 13.156], [9.784, 0.338, 16.222]]}, "structure_after_r2SCAN": {"cell_angstrom": [10.5, 10.5, 30.0], "elements": "O O O O O Si O Si O O O O Si O Si O Si O Si O O O O Si O Si Si Si O Si O O O Si O Si Si O Si Si O O Si O O Si O Si O O O O O O O Si Si O O O O Si O O O O O O Si O O Si O Hf O O O O Hf Hf O O Hf O O Hf O O Hf O Hf O O O O O Hf O Hf O O O O O O O Hf O O O Hf Hf Hf O O Hf O Hf Hf O O O Hf Hf Hf O O O O O O Hf Hf Hf O O Hf O O O O O O Hf O O O O O O Ba O Nb Ba O O O O Nb O O O Nb Nb Nb O Nb O O", "tags": "0001011101010110011000000001011011100000001011011100110001011111101111011222212112112211212122221211222212212112211212122211112221121112111112121111111111111111111111111", "positions_angstrom": [[1.98, 3.914, 8.051], [7.871, 2.614, 8.169], [5.545, 5.747, 6.673], [2.968, 8.344, 8.994], [4.013, 0.08, 6.093], [9.302, 9.992, 13.567], [3.157, 5.75, 9.293], [9.496, 1.792, 16.694], [9.98, 6.447, 5.291], [9.074, 3.588, 12.915], [4.756, 4.007, 8.441], [4.7, 2.258, 12.461], [0.583, 4.335, 8.781], [2.999, 3.207, 10.518], [3.405, 7.148, 10.002], [0.914, 9.46, 9.031], [7.845, 2.907, 6.554], [9.274, 8.814, 14.617], [2.472, 9.871, 9.33], [8.814, 4.104, 6.033], [8.344, 1.584, 5.718], [6.611, 7.559, 8.35], [1.002, 4.284, 5.637], [5.262, 9.753, 6.709], [1.362, 9.98, 6.517], [8.335, 0.04, 6.241], [10.143, 5.045, 6.132], [8.871, 2.44, 14.02], [5.351, 8.254, 6.086], [6.201, 6.381, 13.479], [9.606, 1.078, 13.625], [2.798, 0.661, 8.345], [9.067, 5.883, 11.583], [6.533, 9.192, 12.281], [2.229, 8.306, 13.605], [9.176, 7.733, 5.93], [5.084, 4.227, 6.871], [10.095, 8.07, 7.226], [2.203, 3.553, 6.463], [0.196, 9.522, 7.582], [6.27, 3.27, 6.303], [4.989, 9.603, 8.296], [3.871, 3.532, 11.912], [9.394, 0.018, 7.496], [8.764, 1.204, 10.267], [3.879, 4.355, 9.711], [2.123, 1.965, 6.158], [0.156, 6.063, 11.385], [6.429, 9.36, 10.586], [4.966, 7.436, 10.196], [6.756, 10.362, 6.58], [8.835, 9.25, 5.312], [0.353, 7.629, 10.969], [2.776, 7.205, 11.466], [10.26, 2.956, 8.953], [2.582, 0.539, 6.745], [6.294, 7.138, 6.803], [-0.008, 9.689, 12.443], [7.734, 7.048, 6.122], [4.606, 6.4, 13.215], [8.061, 3.775, 10.511], [8.209, 4.548, 11.936], [6.915, 5.062, 12.79], [0.469, 1.742, 17.344], [2.6, 10.068, 10.921], [10.331, 5.324, 7.734], [4.818, 4.586, 11.047], [0.694, 5.097, 10.193], [8.744, 2.595, 9.56], [3.062, 4.233, 13.099], [3.7, 4.014, 6.055], [5.733, 8.542, 9.344], [8.245, 2.258, 17.632], [0.966, 7.261, 23.111], [4.464, 0.578, 24.639], [9.716, 0.891, 22.812], [4.463, 3.385, 24.577], [1.01, 4.67, 20.823], [7.967, 2.011, 23.106], [4.452, 1.03, 19.449], [7.893, 7.041, 17.365], [0.964, 0.578, 24.634], [9.71, 3.557, 20.552], [6.905, 9.107, 16.227], [4.468, 8.638, 24.585], [4.467, 7.262, 23.116], [1.156, 7.475, 20.969], [0.824, 9.994, 20.351], [2.717, 9.927, 24.21], [-0.636, 7.49, 19.124], [9.718, 9.929, 24.208], [9.763, 1.76, 19.663], [2.716, 0.892, 22.819], [7.966, 5.826, 24.636], [4.461, 5.824, 24.639], [6.22, 8.67, 22.634], [1.169, 1.179, 19.133], [9.716, 6.144, 22.817], [8.912, 8.923, 16.695], [4.433, 7.519, 20.91], [0.964, 5.825, 24.632], [2.716, 6.145, 22.816], [0.962, 3.385, 24.572], [6.215, 6.146, 22.824], [9.777, 4.918, 18.98], [2.709, 3.415, 22.622], [9.713, 4.674, 24.201], [7.886, 10.092, 20.832], [9.716, 8.665, 22.631], [7.834, 7.535, 20.789], [7.804, 1.077, 19.261], [2.712, 4.675, 24.203], [4.465, 2.011, 23.11], [7.778, 2.286, 20.957], [8.071, 4.761, 20.806], [6.217, 9.928, 24.215], [4.393, 2.284, 21.034], [0.965, 2.01, 23.103], [6.14, 8.963, 20.479], [0.969, 8.636, 24.58], [7.964, 3.387, 24.575], [9.711, 3.416, 22.618], [0.953, 6.151, 19.353], [4.504, 6.201, 19.25], [9.553, 9.001, 20.424], [4.768, 1.614, 15.282], [6.214, 3.419, 22.624], [6.216, 0.896, 22.825], [7.968, 8.637, 24.588], [6.748, 7.657, 12.612], [4.412, 10.065, 20.864], [6.214, 4.676, 24.208], [6.278, 3.741, 20.565], [2.664, 8.926, 20.459], [8.952, 9.865, 18.553], [7.971, 0.579, 24.636], [8.196, 6.225, 19.22], [2.854, 2.48, 19.025], [4.468, 4.746, 20.805], [5.751, 7.867, 18.727], [6.1, 10.431, 19.008], [2.724, 8.669, 22.629], [6.35, 5.213, 19.096], [7.967, 7.264, 23.116], [9.387, 2.918, 15.461], [1.182, 6.19, 17.327], [0.94, 5.873, 12.772], [2.824, 10.407, 18.918], [5.995, 2.463, 18.984], [0.806, 8.764, 16.638], [9.004, 9.365, 10.227], [2.564, 6.281, 15.23], [5.798, 7.658, 16.708], [6.32, 3.898, 16.679], [7.918, 9.96, 12.624], [1.266, 2.256, 20.945], [2.709, 7.656, 18.786], [2.75, 5.089, 19.163], [1.581, 8.778, 12.03], [4.79, 5.976, 17.239], [6.404, 6.476, 15.063], [7.234, 2.141, 14.093], [2.76, 3.695, 20.54], [2.184, 7.624, 16.812], [5.585, 1.278, 13.809], [4.086, 8.361, 16.353], [2.753, 6.134, 13.472], [5.366, 9.976, 13.063], [9.08, 0.355, 16.11]]}, "run_times": ["melt and quench of 2 cells with the learned potential PET-MAD, 64 runs (169 atoms): 2,236 to 5,344 s each on 4 vCPUs (AMD EPYC, Intel Xeon).", "r²SCAN relaxation, 127 runs (169 atoms): 127 to 1,087 s each on 16 vCPUs (AMD EPYC, Intel Xeon).", "HSE06 single point, 4 runs (169 atoms): 777 to 958 s each on 16 vCPUs (Intel Xeon)."]}